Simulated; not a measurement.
{"material": "amorphous SiO₂/largely crystalline HfO₂ with an oxide layer of 75% Gd and 25% Ge", "family": "dipole layers between amorphous silica and largely crystalline hafnia", "design": {"dopant": "Ge", "codopant": "Gd", "share": 75}, "added_cations_1e14_per_cm2": {"Gd": 5.44, "Ge": 1.81}, "method": "Learned potentials made this structure. NEP89 quenched the two films, and PET-MAD relaxed them, and then, with every mass set to 25 u, melted the middle of the stack at 5000 K, held it at 3200 K for 4.5 ps, cooled it to 1400 K in 9 ps and then to 100 K, and relaxed it. r²SCAN in VASP at 420 eV (PAW, Γ point, dipole correction) then relaxed it for up to 12 steps, towards 0.12 eV/Å. Atoms tagged 0 stayed where the potentials put them, and those tagged 2 moved as one body. A threshold shift is the vacuum step of a blank, which is the same stack with a layer of HfO₂, less this stack's. The learned potential is poor for open 4f shells, so it melted Y in place of Gd, and only the DFT relaxation tells the two apart. There Gd is trivalent, with its 4f electrons held in the core, so their levels are left out of the gap. Our DFT code has no PAW file of Eu, Gd or Yb with 4f in the core, so VASP calculated these cells. The undoped ones are our DFT code's.", "check_against_measurements": "This method missed its check: for six elements, differences between mean shifts were 0.32 V off, where 0.25 was allowed and predicting no change gives 0.44. That supports a large change's direction, and not its size. The other quantities are unchecked. Measured with Gd alone, in other stacks: about −0.35 V from a cap of unknown dose, though +0.11 V without the gate's silicon overlayer (Caraveo-Frescas et al., Applied Physics Letters, 2012). No measured shift was compared for Ge.", "limits": "There is no silicon channel, gate metal or fixed charge, and the layer was put at the interface by hand. The potentials have no explicit long-range electrostatics. PET-MAD's energies favour large dipoles more than r²SCAN's do, so it probably exaggerates differences between layers. The slab's free faces can set its gap. The melt's height is fixed by an assumed volume for each oxide, which the added thickness mostly repeats.", "note": "This is one small glass. Its step scatters from glass to glass by 0.6 to 1.2 V, depending on the layer, so only the mean of many is a prediction. A state's shares are of its weight inside VASP's PAW spheres, and another division would give other shares.", "zero_of_the_shifts": "The blank only adds HfO₂ to HfO₂, which should shift nothing, yet its vacuum step lies 0.26 ± 0.05 V from that of the stack with no layer, for an unknown cause. So the zero of these shifts is unsure by about that much, and those from the blank were mostly more negative than the measured ones.", "threshold_shift_of_all_cells_V": {"mean": -0.382, "standard_error": 0.074, "cells": 127, "mean_from_the_stack_with_no_layer": -0.122}, "r2SCAN": {"vacuum_step_hafnia_less_silica_eV": -0.524, "slab_gap_eV": 3.71, "highest_filled_state_shares": {"O": 0.94, "Si": 0.0, "Hf": 0.06, "Ge": 0.0, "Gd": 0.0}, "lowest_empty_state_shares": {"O": 0.25, "Si": 0.0, "Hf": 0.62, "Ge": 0.06, "Gd": 0.07}, "threshold_shift_V": -0.25, "largest_force_left_eV_per_angstrom": 0.162, "dopants": {"Gd": {"effective_coordination_number": 5.2, "oxygen_bond_angstrom": 2.266, "share_of_its_oxygens_on_Si": 0.5, "share_of_its_oxygens_on_Hf": 0.61}, "Ge": {"effective_coordination_number": 3.93, "oxygen_bond_angstrom": 1.753, "share_of_its_oxygens_on_Si": 0.12, "share_of_its_oxygens_on_Hf": 0.5}}, "Si_O_Si_bridges": 41, "oxygens_on_one_Si": 14, "O_O_bonds": 0}, "structure_from_the_learned_potentials": {"cell_angstrom": [10.5, 10.5, 29.0], "elements": "O O O O O O Si O O O O Si O Si O O O O O O Si Si O O O Si O O Si Si O O Si O O O Si Si O O O Si O Si O Si O O O O O Si Si Si O O Si Si O Si O Si O Si O O O Si O O O Si O O O Hf O O O Hf Hf Hf O O O Hf Hf O O O O O O O O O O O Hf O O Hf O Hf O Hf O O Hf Hf O O Hf O O Hf Hf Hf O O O O O Hf Hf Hf O O O O O O Hf O O O Hf Hf O O Hf Hf O O Ge O O Gd O O Gd O Gd O Gd O O O Gd Gd O O Ge O O", "tags": "100011010110110101000100011010111101001101001011100110001101101100100010121122221211212212122221111112212112212121122112222121111212211211122212111111111111111111111", "positions_angstrom": [[2.354, 4.837, 12.116], [0.661, 9.747, 8.157], [6.392, 0.08, 5.892], [7.056, 6.276, 7.782], [10.278, 2.63, 11.777], [6.664, 4.634, 9.896], [3.548, 4.322, 8.404], [0.576, 0.375, 13.187], [1.014, 5.761, 5.534], [1.264, 9.438, 10.59], [5.159, 7.986, 13.013], [2.032, 4.522, 5.833], [4.946, 5.459, 11.804], [6.277, 9.623, 9.866], [0.21, 8.219, 6.039], [8.963, 2.281, 9.502], [8.786, 9.761, 6.882], [3.456, 5.32, 9.648], [6.623, 9.384, 8.306], [3.448, 2.837, 9.051], [7.683, 5.137, 8.713], [4.288, 8.395, 11.691], [4.848, 4.446, 7.435], [6.923, 8.059, 5.957], [3.56, 4.6, 5.181], [10.392, 5.822, 9.476], [3.173, 7.26, 11.358], [0.083, 6.417, 7.946], [1.466, 10.466, 9.369], [8.781, 2.547, 7.906], [8.716, 0.581, 12.315], [0.391, 5.638, 13.869], [0.702, 8.213, 11.477], [3.547, 9.777, 12.126], [0.452, 0.403, 5.779], [9.68, 2.354, 14.229], [10.4, 6.648, 6.336], [6.131, 1.59, 6.46], [0.351, 4.229, 9.724], [7.284, 5.172, 12.741], [1.228, 3.154, 5.384], [2.928, 2.256, 14.656], [7.602, 1.926, 7.019], [0.953, 1.858, 6.345], [0.595, 6.838, 10.57], [5.069, 4.354, 5.828], [8.799, 5.856, 9.69], [5.146, 8.533, 10.338], [7.534, 9.262, 10.849], [2.431, 1.623, 6.955], [10.278, 2.245, 7.399], [9.944, 1.471, 12.893], [10.422, 2.687, 10.168], [3.51, 1.493, 8.147], [5.62, 2.829, 5.508], [5.017, 1.381, 7.613], [8.348, 9.509, 12.201], [6.364, 4.558, 11.529], [8.871, 6.285, 5.849], [3.422, 5.67, 11.218], [0.955, 1.468, 9.769], [7.275, 6.494, 6.19], [5.937, 3.098, 11.91], [1.94, 5.104, 13.722], [2.263, 4.556, 7.445], [8.531, 4.134, 7.775], [5.768, 0.593, 10.081], [10.399, 9.663, 6.712], [6.222, 5.468, 5.436], [3.064, 0.186, 8.956], [1.373, 8.298, 12.994], [7.186, 9.444, 6.771], [6.337, 4.381, 19.158], [4.115, 10.158, 23.806], [0.762, 6.144, 20.089], [5.865, 9.459, 14.367], [9.352, 2.511, 21.805], [7.612, 7.718, 23.761], [7.617, 10.16, 23.809], [5.863, 3.759, 23.389], [5.667, 2.54, 19.647], [7.614, 1.1, 22.284], [7.848, 8.948, 13.671], [7.519, 1.485, 19.901], [4.113, 2.465, 23.756], [10.046, 8.585, 17.857], [4.118, 6.345, 22.283], [9.364, 10.481, 21.995], [6.004, 9.726, 18.904], [4.112, 4.908, 23.814], [6.019, 10.291, 16.292], [2.358, 2.505, 21.804], [0.618, 4.905, 23.819], [9.36, 7.759, 21.803], [5.866, 10.482, 21.992], [6.068, 2.044, 17.644], [0.155, 8.775, 16.001], [8.981, 1.681, 17.517], [2.496, 1.892, 19.392], [7.486, 6.837, 20.232], [9.332, 4.035, 19.262], [5.867, 9.01, 23.381], [5.86, 2.508, 21.801], [2.318, 10.114, 13.729], [7.613, 4.91, 23.818], [9.474, 1.987, 19.468], [4.372, 2.29, 15.384], [0.608, 2.463, 23.759], [9.362, 3.76, 23.393], [5.782, 7.904, 19.654], [5.866, 5.229, 21.999], [3.849, 3.423, 19.015], [7.614, 6.348, 22.289], [4.248, 6.553, 20.127], [4.086, 8.111, 18.256], [2.368, 9.007, 23.382], [0.618, 6.342, 22.286], [7.437, 0.214, 17.835], [1.072, 2.979, 18.271], [2.374, 7.754, 21.797], [7.607, 2.466, 23.762], [4.122, 7.716, 23.754], [9.366, 5.232, 22.006], [2.276, 7.309, 19.592], [4.114, 1.096, 22.281], [0.473, 4.955, 18.174], [10.218, 4.366, 16.406], [1.27, 8.733, 18.795], [7.255, 3.245, 15.293], [0.623, 7.713, 23.753], [3.012, 0.615, 17.974], [2.366, 5.227, 21.996], [9.365, 9.011, 23.386], [9.479, 6.567, 18.032], [3.148, 5.994, 14.289], [0.616, 10.154, 23.812], [7.977, 5.489, 18.964], [4.208, 9.812, 17.173], [5.813, 7.578, 15.508], [2.362, 10.479, 21.993], [0.613, 1.095, 22.286], [2.364, 3.758, 23.389], [3.727, 9.547, 15.19], [5.867, 7.757, 21.797], [7.272, 7.365, 16.403], [2.07, 3.641, 14.539], [5.92, 0.438, 13.243], [5.25, 5.964, 14.11], [9.107, 10.068, 18.825], [4.24, 1.206, 20.222], [4.8, 1.382, 11.749], [5.202, 4.691, 16.202], [0.172, 2.258, 16.217], [0.68, 1.22, 20.157], [8.802, 4.425, 14.397], [8.05, 8.83, 16.934], [8.325, 6.449, 15.355], [2.267, 5.893, 18.024], [4.404, 5.329, 18.094], [9.986, 7.746, 14.288], [9.657, 8.495, 12.016], [3.094, 1.53, 13.22], [5.793, 3.012, 16.131], [1.946, 1.186, 15.39], [6.548, 6.7, 17.918]]}, "structure_after_r2SCAN": {"cell_angstrom": [10.5, 10.5, 29.0], "elements": "O O O O O O Si O O O O Si O Si O O O O O O Si Si O O O Si O O Si Si O O Si O O O Si Si O O O Si O Si O Si O O O O O Si Si Si O O Si Si O Si O Si O Si O O O Si O O O Si O O O Hf O O O Hf Hf Hf O O O Hf Hf O O O O O O O O O O O Hf O O Hf O Hf O Hf O O Hf Hf O O Hf O O Hf Hf Hf O O O O O Hf Hf Hf O O O O O O Hf O O O Hf Hf O O Hf Hf O O Ge O O Gd O O Gd O Gd O Gd O O O Gd Gd O O Ge O O", "tags": "100011010110110101000100011010111101001101001011100110001101101100100010121122221211212212122221111112212112212121122112222121111212211211122212111111111111111111111", "positions_angstrom": [[2.427, 4.836, 12.064], [0.661, 9.747, 8.157], [6.392, 0.08, 5.892], [7.056, 6.276, 7.782], [10.32, 2.636, 11.741], [6.655, 4.563, 9.837], [3.548, 4.322, 8.404], [0.575, 0.306, 13.114], [1.014, 5.761, 5.534], [1.289, 9.414, 10.556], [5.193, 8.03, 12.889], [2.032, 4.522, 5.833], [4.998, 5.594, 11.666], [6.294, 9.66, 9.846], [0.21, 8.219, 6.039], [8.971, 2.274, 9.497], [8.786, 9.761, 6.882], [3.449, 5.357, 9.601], [6.623, 9.384, 8.306], [3.448, 2.837, 9.051], [7.683, 5.137, 8.713], [4.258, 8.446, 11.624], [4.848, 4.446, 7.435], [6.923, 8.059, 5.957], [3.56, 4.6, 5.181], [10.395, 5.808, 9.463], [3.147, 7.3, 11.29], [0.083, 6.417, 7.946], [1.471, 10.457, 9.361], [8.781, 2.547, 7.906], [8.761, 0.563, 12.144], [0.471, 5.654, 13.778], [0.748, 8.185, 11.441], [3.498, 9.796, 12.09], [0.452, 0.403, 5.779], [9.712, 2.287, 14.133], [10.4, 6.648, 6.336], [6.131, 1.59, 6.46], [0.364, 4.218, 9.684], [7.341, 5.187, 12.592], [1.228, 3.154, 5.384], [2.965, 2.246, 14.532], [7.602, 1.926, 7.019], [0.953, 1.858, 6.345], [0.615, 6.803, 10.551], [5.069, 4.354, 5.828], [8.8, 5.836, 9.697], [5.071, 8.655, 10.257], [7.518, 9.168, 10.806], [2.431, 1.623, 6.955], [10.278, 2.245, 7.399], [9.974, 1.423, 12.802], [10.44, 2.685, 10.133], [3.51, 1.493, 8.147], [5.62, 2.829, 5.508], [5.017, 1.381, 7.613], [8.381, 9.49, 12.108], [6.341, 4.588, 11.455], [8.871, 6.285, 5.849], [3.444, 5.719, 11.165], [0.966, 1.461, 9.743], [7.275, 6.494, 6.19], [5.764, 3.215, 11.954], [2.009, 5.106, 13.669], [2.263, 4.556, 7.445], [8.531, 4.134, 7.775], [5.932, 0.677, 10.034], [10.399, 9.663, 6.712], [6.222, 5.468, 5.436], [3.064, 0.186, 8.956], [1.404, 8.271, 12.956], [7.186, 9.444, 6.771], [6.475, 4.32, 18.868], [4.262, 10.082, 23.521], [0.926, 6.091, 19.842], [5.888, 9.53, 14.194], [9.499, 2.436, 21.519], [7.758, 7.642, 23.475], [7.764, 10.085, 23.524], [6.01, 3.684, 23.103], [5.791, 2.514, 19.403], [7.761, 1.025, 21.998], [7.876, 8.982, 13.588], [7.632, 1.431, 19.674], [4.26, 2.39, 23.47], [10.189, 8.593, 17.688], [4.265, 6.27, 21.998], [9.512, 10.406, 21.71], [6.152, 9.644, 18.617], [4.259, 4.833, 23.529], [6.168, 10.33, 16.071], [2.505, 2.43, 21.518], [0.765, 4.829, 23.533], [9.506, 7.684, 21.518], [6.014, 10.407, 21.706], [6.17, 1.996, 17.427], [0.362, 8.851, 15.853], [9.056, 1.694, 17.355], [2.622, 1.873, 19.172], [7.597, 6.701, 19.961], [9.438, 4.033, 19.043], [6.014, 8.935, 23.096], [6.007, 2.433, 21.515], [2.317, 10.1, 13.718], [7.76, 4.834, 23.533], [9.572, 2.004, 19.293], [4.422, 2.311, 15.211], [0.755, 2.387, 23.474], [9.508, 3.684, 23.108], [5.904, 7.84, 19.417], [6.013, 5.154, 21.714], [3.979, 3.382, 18.797], [7.761, 6.273, 22.003], [4.391, 6.48, 19.871], [4.153, 8.145, 18.131], [2.515, 8.932, 23.096], [0.765, 6.267, 22.001], [7.583, 0.203, 17.613], [1.237, 3.036, 18.087], [2.521, 7.679, 21.511], [7.754, 2.391, 23.476], [4.268, 7.64, 23.469], [9.513, 5.157, 21.721], [2.429, 7.306, 19.346], [4.261, 1.021, 21.996], [0.6, 4.978, 17.992], [10.25, 4.393, 16.26], [1.372, 8.732, 18.654], [7.371, 3.093, 15.028], [0.77, 7.638, 23.468], [3.14, 0.609, 17.749], [2.513, 5.152, 21.711], [9.512, 8.936, 23.101], [9.619, 6.596, 17.823], [3.239, 5.961, 14.242], [0.763, 10.079, 23.527], [8.084, 5.442, 18.619], [4.38, 9.819, 17.031], [5.813, 7.676, 15.387], [2.51, 10.404, 21.707], [0.76, 1.019, 22.0], [2.511, 3.683, 23.104], [3.839, 9.587, 15.069], [6.014, 7.682, 21.511], [7.312, 7.427, 16.203], [2.088, 3.627, 14.47], [5.928, 0.468, 13.024], [5.378, 5.986, 13.99], [9.229, 10.054, 18.61], [4.375, 1.159, 19.958], [4.714, 1.445, 11.587], [5.423, 4.658, 15.968], [0.259, 2.267, 16.087], [0.797, 1.2, 19.887], [8.886, 4.4, 14.191], [8.221, 8.835, 16.667], [8.277, 6.401, 15.171], [2.37, 5.93, 17.762], [4.497, 5.277, 17.837], [10.013, 7.769, 14.232], [9.691, 8.482, 11.94], [3.034, 1.519, 13.099], [5.92, 2.944, 15.887], [2.025, 1.148, 15.284], [6.622, 6.721, 17.702]]}, "run_times": ["melt and quench of 2 cells with the learned potential PET-MAD, 64 runs (165 atoms): 3,140 to 6,475 s each on 4 vCPUs (AMD EPYC, Intel Xeon).", "r²SCAN relaxation in VASP, 128 runs (165 atoms): 1,196 to 7,557 s each on 16 vCPUs (AMD EPYC, Intel Xeon).", "HSE06 single point in VASP, 4 runs (165 atoms): 1,632 to 2,377 s each on 16 vCPUs (AMD EPYC)."]}